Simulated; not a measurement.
{"formula": "BiScTe3", "space_group": "R3m", "property": "point defect", "of": {"defect": "interstitial H"}, "method": {"name": "r²SCAN+rVV10 supercell at one k-point, searched from several starting structures in PBEsol, corrected for its size, and set against HSE06's band edges", "program": "VASP 6.6.1, with our DFT code for the band edges and the permittivity, and pydefect 0.10.1 for the correction", "known_error": "Hydrogen's levels were 0.07 eV from measured ones on average in eight semiconductors; formation energies were 0.5 eV off for Schottky and Frenkel pairs, nearly all in halides, and a like calculation of neutral oxygen vacancies was 0.8 eV off."}, "notes": ["Charges from +1 to −1 were calculated, in a supercell of 50 atoms whose images lie 11.2 Å apart. There, at one mean-value k-point, away from Γ, VASP relaxed eleven defect structures with PBEsol, and then, with r²SCAN+rVV10, the best at each charge that the defect held. A relaxation stops, often at its first step in the second functional, once it is predicted to gain under 4 meV more in the first or 8 meV in the second, and that gain is counted. One that runs out of steps may have up to 50 meV left. The size correction (after Kumagai and Oba) uses a static permittivity of 17 to 43 by axis.", "H₂ is taken as no richer than at 1000 K and 1 bar, and all else is at 0 K.", "Only its likeliest places were calculated, so a lower one may have been missed. Only the nearest neighbours are listed, so longer bonds may be left out.", "The remaining notes are on the crystal's structure and ground state.", "Without spin–orbit coupling, the gap in r²SCAN+rVV10 of a compound of Pb, Bi or Po can be far wider than the real one, as it is in PbTe and Bi₂Te₃.", "With spin–orbit coupling a gap in r²SCAN+rVV10 is usually too narrow, so it needn't be nearer the real one than the gap without."], "structure": {"cell": {"a": 4.248, "c": 30.965}, "sites": [["Bi", "3a", 0, 0, 0], ["Sc", "3a", 0, 0, 0.2038], ["Te", "3a", 0, 0, 0.3895], ["Te", "3a", 0, 0, 0.5946], ["Te", "3a", 0, 0, 0.8221]], "relaxed_in": "r²SCAN+rVV10", "starting_structure": "a calculated one, made by putting other elements into a structure from the Materials Project or the Crystallography Open Database and relaxing it with the learned potential PET-OMat"}, "values": {"host_band_gap_eV": 1.29, "stable_charges": [1, -1], "transition_levels": [{"charges": "+1/-1", "above_valence_band_eV": 0.7, "below_conduction_band_eV": 0.59}], "formation_energy_with_fermi_level_at_valence_band_top_eV": {"+1": 1.21, "0": 2.04, "-1": 2.61}, "formation_energy_with_fermi_level_in_mid_gap_eV": 1.85, "growth_for_these_energies": {"favours_the_defect": "most", "chemical_potentials_from_elements_at_0_K_eV": {"H": -0.71}, "in_equilibrium_with": ["H₂ gas at 1000 K and 1 bar"]}, "capture_of_a_carrier": {"charge_before": 0, "captures": "electron", "zero_phonon_line_eV": 0.73, "relaxation_energy_eV": 0.43, "mean_phonon_energy_meV": 37, "huang_rhys_factor": 11.6, "classical_barrier_to_nonradiative_capture_eV": 0.05, "emission_peak_if_radiative_eV": null, "emission_width_at_300_K_eV": null}}, "ground_state": {"method": "r²SCAN+rVV10", "program": "our DFT code", "energy_above_hull_meV_per_atom": 23, "magnetic_order": "none"}, "notes_on_the_results": {"notes": ["Aligned by the mean electrostatic potential, HSE06's valence-band top lies 0.11 eV below r²SCAN+rVV10's, and its conduction-band bottom 0.17 eV above r²SCAN+rVV10's, whose gap is 1.01 eV with the supercell's settings. Spin–orbit coupling is left out, and may narrow that gap by up to about 1 eV. Unless it is said below, a deep level stays put while those edges move, so its depth changes by that edge's shift.", "The level (+1/−1) takes more than one electron at once (negative U), and there the charge 0 lies 0.14 eV higher.", "At a charge of +1, it has 1 Te at 1.69 Å. At a charge of −1, it has 1 Sc at 1.84 Å.", "At a charge of 0 the defect can capture an electron from the conduction-band bottom, which frees 0.73 eV. The atoms then move, by 4.5 amu^½ Å in mass-weighted distance, and give 0.43 eV to phonons, so the emission peaks at 0.29 eV. Of that relaxation, 0.02 eV is the correction for the cell's size, mostly for the ions' polarisation beyond it. The motion and its forces are only those within the cell. By the forces that set off that motion, the phonons' mean energy is 37 meV, and so the Huang–Rhys factor is 12. That makes the band 0.30 eV wide at half its height in the cold, and 0.38 eV at 300 K. The two states' parabolas cross 0.05 eV up, which is the classical barrier to capture without light. Any error in HSE06's gap passes into these energies. This capture is at the level (0/−1), 0.56 eV above the valence-band top and 0.73 eV below the conduction-band bottom. That isn't among the levels above, since the state at a charge of 0 misses being stable by 0.14 eV where it comes nearest. In that state, with one unpaired electron and 36% of the atoms' spin on one Sc, it has 1 Te at 1.90 Å and 1 Sc at 1.94 Å. Stiff modes rule the phonons' mean energy, so the Huang–Rhys factor is a lower bound. By these energies so much of what the capture frees goes to phonons that it would hardly give light, so its peak and width are only for information. In our tests in GaN, this method's emission peaks were 0.15 to 0.9 eV too low."]}, "run_times": {"this_property": ["Our DFT code, r²SCAN single point, 2 runs (5 atoms): 5 s (64 k-points) and 17 s (338 k-points) on 4 vCPUs (Intel Xeon).", "Our DFT code, r²SCAN single point with band energies, 5 runs (5 atoms): from 4 s (121 k-points, bands at 4 k-points) to 8 s (64 k-points, bands at 49 k-points) on 4 vCPUs, summing to 30 s.", "Our DFT code, HSE06 single point with band energies (5 atoms, 100 k-points, bands at 3 k-points): 93 s on 16 vCPUs (AMD EPYC).", "Our DFT code, r²SCAN DFPT Γ-point phonons, permittivity and Born charges with their ground state (5 atoms, 169 k-points, further k-points of its own for the field's response): 38 s on 16 vCPUs (AMD EPYC).", "pydefect, finite-size charge corrections, 13 runs: 2 to 3 s each on 4 vCPUs (AMD EPYC), summing to 28 s.", "Its runs, timed or not, include those on the perfect crystal, and any on an element, but not those behind its hull of competing phases."]}}